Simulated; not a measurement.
{"formula": "BaTe2", "space_group": "C2/c", "property": "effective masses", "method": {"name": "r²SCAN+rVV10 without spin–orbit coupling or phonons, as the bare bands' conductivity masses, averaged over each edge's carriers at 300 K", "program": "The DFT code and BoltzTraP2 26.3.1", "known_error": "In our tests against HSE06 with spin–orbit coupling, r²SCAN's mean masses were 8% off for the electrons of 12 semiconductors and 13% off for the holes of nine, which were mostly too light."}, "notes": ["A carrier's mass is the harmonic mean over directions.", "The distance to the next band is the least at one k-point, among the states within 0.1 eV of the edge.", "Spin–orbit coupling on its heavy atoms can change the masses markedly.", "Coordinates of k are in the reciprocal axes of the conventional cell.", "The remaining notes are on the crystal's structure and ground state.", "Without spin–orbit coupling, a narrow gap in r²SCAN+rVV10 of a compound of Sb, Te, Hg or Tl can be too wide as well as too narrow.", "With spin–orbit coupling a gap in r²SCAN+rVV10 is usually too narrow, so it needn't be nearer the real one than the gap without."], "caution": "Some of these results are doubtful; see the notes after them.", "values": {"electron_mass_mₑ": 0.15, "electron_masses_by_direction_mₑ": {"along a": 0.067, "along b": 0.23, "normal to the ab plane": 2.4}, "electron_density_of_states_mass_mₑ": 0.41, "effective_density_of_conduction_states_at_300_K_per_cm3": 6.6e+18, "conduction_bottom_at": "zone-boundary point k = (1, 0, 0)", "distance_to_the_next_conduction_band_eV": 0.23, "hole_mass_mₑ": 1.2, "hole_masses_by_direction_mₑ": {"at 2° from a": 0.61, "along b": 1.6, "at 2° from the normal to the ab plane": 4.3}, "hole_density_of_states_mass_mₑ": 3.6, "effective_density_of_valence_states_at_300_K_per_cm3": 1.7e+20, "valence_top_at": "zone-boundary point k = (0.5, 0.5, −0.5)", "distance_to_the_next_valence_band_eV": 0.15}, "structure": {"cell": {"a": 10.77, "b": 5.244, "c": 9.769, "beta": 118.46}, "sites": [["Ba", "4e", 0, 0.1152, 0.25], ["Te", "8f", 0.1538, 0.3862, 0.0337]], "relaxed_in": "r²SCAN+rVV10", "starting_structure": "a calculated one from the Alexandria database"}, "ground_state": {"method": "r²SCAN+rVV10", "program": "dft", "energy_above_hull_meV_per_atom": 31, "magnetic_order": "none"}, "notes_on_the_results": {"notes": ["A check of the slopes at some points suggests that the interpolation makes the electrons about 8% too heavy.", "The remaining notes are on the crystal's structure and ground state.", "The crystal lies 31 meV per atom above another structure of this formula, one from the Materials Project in space group I4/mcm."]}, "run_times": {"this_property": ["r²SCAN+rVV10 single point with band energies (6 atoms, 96 k-points, bands at 72 k-points): 16 s on 4 vCPUs (AMD EPYC).", "r²SCAN+rVV10 single point with band energies, 4 runs (6 atoms, 96 k-points): from 12 s (bands at 285 k-points) to 12 s (bands at 320 k-points) on 16 vCPUs (AMD EPYC), summing to 48 s.", "BoltzTraP2, band interpolation and Boltzmann transport (6 atoms, 5 bands, 595 irreducible k-points): 7 s on 4 vCPUs (AMD EPYC).", "Together these used 14 vCPU-minutes."]}}